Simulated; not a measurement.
{"formula": "RbTlFeCl4", "space_group": "P-1", "property": "orbital make-up of the electronic states", "method": {"name": "r²SCAN+U+rVV10 (U = 2.5 eV on Fe), with Löwdin's projections of the states", "program": "our DFT code", "known_error": "In our tests on eleven compounds of Cr to Ni, VASP's U, which acts on other orbitals than our DFT code's, gave the d states 1 to 9 points more of the valence edge, in one made the lowest empty state another band's, and moved the d states' centre up by up to 0.4 eV and the anion's p down by up to 0.6 in the five where those were compared, while another choice of orbitals often changes a share by 10 to 60% of itself."}, "notes": ["Our DFT code projects the states on free atoms' orbitals, made orthogonal by Löwdin's method, and our own script averages over energy, so counts and shares are approximate.", "A shell's centre is the mean energy of the middle 80% of its filled states, over all its element's atoms, and its marks are the means around their 10% and 90% points. Its count includes its share of the bonds, so a formally empty shell has one too.", "Energies are from the valence-band top, and states are counted down to −12 eV, or −17 for Rb 4p, Tl 6s, Tl 6p and Cl 3p. A shell may have gaps between its marks, so its centre is a mean and needn't be a level. Weight in a distant band can pull a mark far out, and the centre too.", "The U lowers the filled states of the shell that it acts on and raises the empty ones, so these figures depend on its size.", "The shares of the highest filled and the lowest empty state are means over any states that are degenerate with them. Those within 0.3 eV can differ, since a flatter band nearby can outweigh that state.", "The rest of the states lies in shells that aren't named, such as most elements' outer s, or in no orbital, as between the atoms. Most metals' empty p shells aren't projected on, so their neighbours' counts and shares take in part of that weight.", "These states are calculated without spin–orbit coupling, which would split Rb 4p and Tl 6p.", "The remaining notes are on the crystal's structure and ground state.", "In our tests on five chlorides and bromides, the gap in r²SCAN with a U was up to 1.5 eV too narrow.", "r²SCAN+U+rVV10 can choose the wrong magnetic order, or give one to a crystal that really has none.", "With a U, an order of the d orbitals can distort a crystal far more than it really does."], "caution": "The crystal's structure or ground state is in some doubt; see the notes after the results.", "structure": {"cell": {"a": 6.801, "b": 7.006, "c": 9.112, "alpha": 90.89, "beta": 110.19, "gamma": 90.76}, "sites": [["Rb", "2i", 0.1927, 0.2507, 0.0313], ["Tl", "2i", 0.3014, 0.2464, 0.5842], ["Fe", "2i", 0.2046, 0.7446, 0.7711], ["Cl", "2i", 0.0208, 0.9991, 0.2925], ["Cl", "2i", 0.0315, 0.5084, 0.2914], ["Cl", "2i", 0.3554, 0.742, 0.0428], ["Cl", "2i", 0.4324, 0.7783, 0.639]], "relaxed_in": "r²SCAN+U+rVV10 (U = 2.5 eV on Fe)", "starting_structure": "a calculated one from the Alexandria database"}, "values": {"filled_shells": {"Rb 4p": {"electrons_per_atom": 6.0, "centre_eV": -9.93, "lower_mark_eV": -10.0, "upper_mark_eV": -9.9}, "Tl 6s": {"electrons_per_atom": 2.0, "centre_eV": -3.72, "lower_mark_eV": -5.3, "upper_mark_eV": -1.2}, "Tl 6p": {"electrons_per_atom": 0.7, "centre_eV": null, "lower_mark_eV": null, "upper_mark_eV": -1.9}, "Fe 3d": {"electrons_per_atom": 6.2, "centre_eV": -3.6, "lower_mark_eV": -5.3, "upper_mark_eV": -0.4}, "Cl 3p": {"electrons_per_atom": 5.6, "centre_eV": -2.56, "lower_mark_eV": -4.3, "upper_mark_eV": -1.4}}, "shares_within_0.3_eV_of_the_valence_band_top_percent": {"Fe 3d": 76, "Cl 3p": 21, "Tl 6p": 1, "Tl 6s": 1, "the rest": 1}, "shares_within_0.3_eV_of_the_conduction_band_bottom_percent": {"Fe 3d": 85, "Cl 3p": 7, "Tl 6p": 4, "the rest": 5}, "shares_of_the_highest_filled_state_percent": {"Fe 3d": 74, "Cl 3p": 24, "Tl 6s": 1, "Tl 6p": 1, "the rest": 1}, "shares_of_the_lowest_empty_state_percent": {"Fe 3d": 87, "Cl 3p": 6, "Tl 6p": 3, "the rest": 5}}, "ground_state": {"method": "r²SCAN+U+rVV10", "program": "our DFT code", "energy_above_hull_meV_per_atom": 51, "magnetic_order": "antiferromagnetic"}, "notes_on_the_results": {"notes": ["Part of Tl 6p lies far down, among the s bands, which pull its lower mark down to −15.0 eV, and can pull its centre too, which comes out at −5.45 eV, so neither is given as a value.", "The highest energy at which Rb 4p holds most of the states is −9.86 eV, and the next band begins 4.35 eV above that.", "The remaining notes are on the crystal's structure and ground state.", "The crystal's relaxation began in space group P2_1/m with 14 atoms in the primitive cell, and didn't keep that symmetry.", "The electrons with a U may settle in several states, and this is the lowest that a search found in this cell."]}, "run_times": {"this_property": ["Our DFT code, r²SCAN+U+rVV10 single point with density of states (28 atoms, 3×3×3 k-mesh, 252-point k-mesh for the density of states, spin-polarised): 8.0 min on 16 vCPUs (Intel Xeon)."]}}